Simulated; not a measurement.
{"formula": "Y4In2O", "space_group": "P2_1/m", "property": "vacancy", "of": {"defect": "In vacancy", "site": ["In", "2e", 0.6926, 0.25, 0.0268], "charge": 0}, "method": {"name": "r²SCAN supercell, relaxed in a fixed cell", "program": "dft", "known_error": "In 25 pure metals the vacancy's energy was 0.3 eV from the measured one on average and up to 1.1 eV off; no alloy or metallic compound was checked, and of magnetic compounds only two oxides, whose O vacancies were 0.3 and 0.9 eV too high."}, "notes": ["It is in a ferromagnetic supercell of 56 atoms that repeats every 11.4 Å.", "In the compound the chemical potential of In is at most its element's, and wherever it is lower, the vacancy costs less by as much.", "An element's sites are numbered in the order in which the structure lists them."], "caution": "The crystal's structure or ground state is in some doubt; see the notes after the results.", "structure": {"cell": {"a": 6.37, "b": 6.851, "c": 9.068, "beta": 110.67}, "sites": [["Y", "2e", 0.0807, 0.25, 0.3513], ["Y", "2e", 0.1311, 0.25, 0.9497], ["Y", "4f", 0.464, 0.5024, 0.7236], ["In", "2e", 0.6926, 0.25, 0.0268], ["In", "2e", 0.8115, 0.25, 0.5873], ["O", "2e", 0.2984, 0.25, 0.208]], "relaxed_in": "r²SCAN", "starting_structure": "a calculated one from the Alexandria database"}, "values": {"formation_energy_with_its_atom_put_in_its_element_eV": 2.41, "the_same_with_no_atom_moved_eV": 2.6, "element_as": "tetragonal In (space group I4/mmm)", "change_of_net_moment_muB": 1.8}, "ground_state": {"method": "r²SCAN", "program": "dft", "energy_above_hull_meV_per_atom": 40, "magnetic_order": "ferromagnetic", "kind_of_order_is_decided_in_this_method": false}, "notes_on_the_results": {"notes": ["Of the sites that DFT relaxed, the cheapest is In1.", "Relaxing moves the nearest atoms: 9 Y by up to 0.15 Å outwards; 2 O by 0.13 Å inwards.", "A learned potential (PET-OMat) gave DFT its first guesses, and found no other low minimum by pushing the atoms around this vacancy. Also relaxed: In2, 0.17 eV higher (its largest move is Y's 0.19 Å). That comparison is only on the relaxation's coarser k-points.", "The remaining notes are on the crystal's structure and ground state.", "The magnetic order is undecided, since a rougher run with opposed spins, which are slight within the atomic spheres, ended near or below parallel spins and wasn't followed up. DFT often gives a metal weak moments that the real one lacks, so this one's may not be real."]}, "run_times": {"this_property": ["The learned potential PET-OMat, relaxations of a supercell with a vacancy (55 atoms, 2 defect positions): 41 s on 16 vCPUs (AMD EPYC).", "r²SCAN relaxation in a fixed cell, 3 runs (12 k-points, spin-polarised): from 3.9 min (56 atoms, 5 steps) to 5.4 min (55 atoms, 6 steps) on 16 vCPUs (Intel Xeon), summing to 14 min.", "r²SCAN single point, 4 runs (spin-polarised): from 1.9 min (55 atoms, 12 k-points) to 28 min (55 atoms, 100 k-points) on 16 vCPUs (Intel Xeon), summing to 34 min.", "r²SCAN single point (14 atoms, 48 k-points, spin-polarised): 98 s on 4 vCPUs (Intel Xeon).", "Together these used 13 vCPU-hours.", "Its runs, timed or not, include those on the perfect crystal, but not any shared ones behind its element's energy."]}}